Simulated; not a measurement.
{"formula": "GaPO4", "space_group": "P3_121", "property": "point defect", "of": {"defect": "Cl on O's site", "site": ["O", "6c", 0.1343, 0.7259, 0.7951]}, "method": {"name": "HSE06 supercell at one k-point, with the atoms held where r²SCAN left them after a search in PBEsol, and corrected for its size", "program": "VASP 6.6.1, with our DFT code for the band gap and the permittivities, and pydefect 0.10.1 for the correction", "known_error": "Twenty donors' levels were 0.13 eV from measured ones on average, but the eight deeper than 0.1 eV were 0.3 off and the worst 1.2."}, "notes": ["Charges from +1 to −1 were calculated, in a supercell of 72 atoms whose images lie 9.8 Å apart. There, at one mean-value k-point, away from Γ, VASP relaxed twelve defect structures with PBEsol, and then, with r²SCAN, the best at each charge that the defect held. A relaxation stops, often at its first step in the second functional, once it is predicted to gain under 4 meV more in the first or 8 meV in the second, and that gain is counted. One that runs out of steps may have up to 50 meV left. The size correction (after Kumagai and Oba) uses a static permittivity of 5.5 to 5.6 by axis. Of two sites it is on the one that is lowest at a charge of +1, by 0.48 eV in PBEsol. Its other charges were started only there, and on another site its levels may differ.", "Only the nearest neighbours are listed, so longer bonds may be left out.", "The remaining notes are on the crystal's structure and ground state.", "The gap in r²SCAN is typically 20 to 30% too narrow, by our tests."], "caution": "Some of these results are doubtful; see the notes after them.", "values": {"host_band_gap_eV": 6.68, "stable_charges": [1, -1], "transition_levels": [{"charges": "+1/-1", "above_valence_band_eV": 4.94, "below_conduction_band_eV": 1.75}]}, "structure": {"cell": {"a": 4.904, "c": 11.082}, "sites": [["Ga", "3a", 0.4561, 0, "1/3"], ["P", "3b", 0.4559, 0, "5/6"], ["O", "6c", 0.0886, 0.6808, 0.2746], ["O", "6c", 0.1343, 0.7259, 0.7951]], "relaxed_in": "r²SCAN", "starting_structure": "a measured one from the Crystallography Open Database"}, "ground_state": {"method": "r²SCAN", "program": "our DFT code", "energy_above_hull_meV_per_atom": 0, "magnetic_order": "none"}, "notes_on_the_results": {"notes": ["VASP then ran HSE06 on three of the defect's structures and on the perfect cell, with the atoms held. Those are the states that were stable in r²SCAN or might become so, and the hybrid hasn't tested any other charge. The valence-band top is the perfect cell's highest level, moved by r²SCAN's step from its k-point to the true top, and the gap of 6.7 eV is HSE06's by our DFT code.", "As the Fermi level rises through the gap, the defect's charge goes from +1 to −1. (+1/−1) lies 4.94 eV above the valence-band top and 1.75 eV below the conduction-band bottom. It takes more than one electron at once (negative U), and there the charge 0 lies 0.46 eV higher.", "Counting from the valence-band top, the study from r²SCAN's energies, in the same gap, has (+1/−1) at 4.83 eV.", "At a charge of +1, it has 1 P at 1.99 Å, where O had 1 P at 1.53 Å and 1 Ga at 1.83 Å (of which 1 Ga is now 2.97 Å away), and lies 0.4 Å off the site, and one Ga atom has moved 1.2 Å away from the defect's site. At a charge of −1, it has 2 Ga at 2.34 to 2.53 Å and 2 O at 2.71 Å, where O had 1 P at 1.53 Å and 1 Ga at 1.83 Å (of which 1 P is now 2.93 Å away), and lies 1.6 Å off the site, and 4 O atoms have moved 0.6 to 0.7 Å off their sites.", "At a charge of −1 at least one starting structure didn't settle, or rearranged the whole cell, and is left out.", "HSE06 often makes so wide a gap too narrow, by a few tenths of an eV or, in the widest, by over 2 eV, so levels may lie further from one edge or both than is given, and one just inside the true gap may be missed."]}, "run_times": {"this_property": ["Our DFT code, r²SCAN single point (18 atoms, 50 k-points): 16 s on 4 vCPUs (Intel Xeon).", "Our DFT code, HSE06 single point with band energies (18 atoms, 36 k-points, bands at 1 k-point): 44 s on 16 vCPUs (AMD EPYC).", "Our DFT code, r²SCAN single point with band energies (18 atoms, 108 k-points, bands at 4 k-points): 16 s on 4 vCPUs (AMD EPYC).", "Our DFT code, r²SCAN DFPT Γ-point phonons, permittivity and Born charges with their ground state (18 atoms, 50 k-points, further k-points of its own for the field's response): 2.3 min on 4 vCPUs (Intel Xeon Platinum 8259CL).", "pydefect, finite-size charge corrections, 13 runs: 2 to 3 s each on 4 vCPUs (AMD EPYC), summing to 33 s.", "Its runs, timed or not, include those on the perfect crystal, and the semilocal search for the defect's structures."]}}